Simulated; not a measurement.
{"formula": "Ge3As2P", "space_group": "C2/m", "property": "surface energy and band edges", "of": {"face": "(2 0 -1)", "termination": "P, with 2 As at 0.58 Å beneath it as cut"}, "method": {"name": "r²SCAN+rVV10 on a slab, with HSE06 for the band edges that are marked so", "program": "dft", "known_error": "In our tests on ten faces, ionisation energies were on average 0.4 eV off in HSE06 and 0.8 in r²SCAN, and up to 1.1 and 1.7 too low (MgO), and seven faces' affinities 0.3 and 0.4 eV off on average, and up to 0.9 and 1.2; the surface energy is untested."}, "notes": ["Layers, chains or molecules can stay where the learned potential left them, with forces under the limit, so the outer atoms' moves are unsure.", "The cut breaks no bond between nearest neighbours.", "The slab is bare and stoichiometric. A learned potential (PET-OMat) chose its cut and starting positions, from which r²SCAN+rVV10 relaxed it, with its middle held. A reconstruction may have been missed."], "caution": "The crystal's structure or ground state is in some doubt; see the notes after the results.", "values": {"surface_energy_J_per_m2": 0.17, "cleavage_energy_meV_per_A2": 20.9, "ionisation_energy_eV": 4.81, "electron_affinity_eV": 4.15, "ionisation_energy_hse06_eV": 4.93, "electron_affinity_hse06_eV": 3.94, "gap_at_face_eV": 0.65, "tensile_surface_stress_averaged_over_directions_N_per_m": 0.4, "outer_atoms_move_out_from_slab_middle_A": {"P": 0.0}}, "structure": {"cell": {"a": 15.843, "b": 3.729, "c": 9.525, "beta": 103.19}, "sites": [["Ge", "4i", 0.0681, 0, 0.0917], ["Ge", "4i", 0.2554, 0, 0.709], ["Ge", "4i", 0.3701, 0, 0.5745], ["As", "4i", 0.0331, 0, 0.3331], ["As", "4i", 0.3419, 0, 0.9566], ["P", "4i", 0.339, 0, 0.3226]], "relaxed_in": "r²SCAN+rVV10", "starting_structure": "a calculated one, made by putting other elements into a structure from the Materials Project or the Crystallography Open Database and relaxing it with the learned potential PET-OMat", "slab": {"atoms": 36, "thickness_A": 20.2, "surface_cell": {"a": 3.73, "b": 11.07, "gamma": 80.3}}}, "ground_state": {"method": "r²SCAN+rVV10", "program": "dft", "energy_above_hull_meV_per_atom": 1, "magnetic_order": "none"}, "notes_on_the_results": {"notes": ["The remaining notes are on the crystal's structure and ground state.", "At its size, the gap in r²SCAN+rVV10 is typically 20 to 40% too narrow, by our tests, and can be under half the real one."]}, "run_times": {"this_property": ["The learned potential PET-OMat, first guess at the structure, which DFT may not use (12 atoms): 13 s on 4 vCPUs (AMD EPYC).", "The learned potential PET-OMat, screening and relaxations of candidate slabs (at most 128 atoms, 14 faces): 3.0 min on 16 vCPUs (Intel Xeon).", "r²SCAN+rVV10 relaxation in a fixed cell, 2 runs (12 k-points, cell with vacuum): 27 s (24 atoms, 4 steps) and 34 s (36 atoms, 5 steps) on 16 vCPUs.", "r²SCAN+rVV10 single point, 3 runs: from 8 s (12 atoms, 120 k-points) to 32 s (36 atoms, 24 k-points, cell with vacuum) on 16 vCPUs, summing to 56 s.", "r²SCAN+rVV10 single point (24 atoms, 10 k-points, cell with vacuum): 22 s on 4 vCPUs (AMD EPYC).", "r²SCAN+rVV10 single point with band energies (36 atoms, 24 k-points, bands at 24 k-points, cell with vacuum): 45 s on 16 vCPUs (AMD EPYC).", "r²SCAN+rVV10 single point with band energies, 2 runs (12 atoms, bands at 1 k-point): 8 s (60 k-points) and 9 s (81 k-points) on 4 vCPUs (AMD EPYC).", "HSE06 single point with band energies (12 atoms, 60 k-points, bands at 3 k-points): 41 s on 16 vCPUs (AMD EPYC).", "HSE06 single point (24 atoms, 10 k-points, cell with vacuum): 77 s on 16 vCPUs (AMD EPYC).", "Together these used 2.1 vCPU-hours."]}}